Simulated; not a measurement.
{"formula": "Y6CSe5", "space_group": "C2/m", "property": "optical response and colour of a metal", "method": {"name": "r²SCAN", "program": "dft", "known_error": "In our tests on 21 metals, its reflectance near 633 nm missed the measured one by 4 percentage points in the median, but by 19 to 28 in copper, TiN and AuAl₂, and in an earlier test by 38 in VN."}, "notes": ["The spectrum is that of independent particles, without local fields or spin–orbit coupling. The free electrons' damping isn't calculated, but taken as 0.1 eV. The transitions between bands are smeared by 0.1 eV, and their lifetimes, which would smooth peaks and dips, are left out.", "A reflectance is a flat surface's at normal incidence, and the colour is that of its mirror reflection in daylight. They and ε are means over polarisations. The film is free-standing and has that mean ε, and the sunlight is AM1.5G. The sphere is far smaller than the wavelength, and a value for a range is a mean over photon energy. The dip is the lowest clear local minimum from 390 to 750 nm, and its place is only rough.", "The lowest plasmon is taken as the first energy at which ε₁ rises through zero with an ε₂ under 2, or under 5 if that zero is sharp. The strongest peak of energy loss can lie far higher. Over 8 eV ε₁ often grazes zero, so the plasmon can be many eV wide, and another zero could have counted. Its energy hasn't been tested against measurement."], "structure": {"cell": {"a": 6.963, "b": 12.036, "c": 6.937, "beta": 109.43}, "sites": [["Y", "4i", 0.2202, 0, 0.773], ["Y", "8j", 0.2221, 0.1483, 0.2228], ["C", "2a", 0, 0, 0], ["Se", "2d", 0, 0.5, 0.5], ["Se", "4g", 0, 0.3343, 0], ["Se", "4h", 0, 0.1743, 0.5]], "relaxed_in": "r²SCAN", "starting_structure": "a guess, made by putting other elements into another crystal's structure, and relaxing or resizing it with learned potentials"}, "values": {"unscreened_plasma_energy_of_free_electrons_eV": 3.76, "least_unscreened_plasma_energy_over_polarisations_eV": 3.57, "polarisation_of_plasmon_and_onset": "none, as they are those of the mean ε", "lowest_plasmon_eV": 16.54, "interband_onset_eV": null, "reflectance_percent": {"450 nm": 21, "550 nm": 13, "633 nm": 25, "650 nm": 30}, "permittivity_at_633_nm": {"ε1": -0.08, "ε2": 3.0}, "dip_in_reflectance": {"wavelength_nm": 530, "reflectance_percent": 13}, "interband_ε2": {"0.5 eV": 20, "0.75 eV": 10, "1 eV": 13, "1.25 eV": 11, "1.5 eV": 5.4, "2 eV": 2.7, "3 eV": 4.2, "5 eV": 8.2}, "plasmonic_quality_−ε1/ε2_at_633_nm": 0.03, "colour_CIELAB": {"L*": 47, "a*": 19, "b*": -8, "C*": 20}, "sunlight_absorbed_by_an_opaque_piece_percent": 56, "daylight_through_a_10_nm_film_percent": 76, "width_of_hyperbolic_range_eV": 0.0, "absorption_of_a_small_sphere_in_water_um2_per_um3": {"400 to 700 nm": 20, "700 to 1350 nm": 19}, "mean_interband_ε2_from_800_to_2500_nm": 11}, "ground_state": {"method": "r²SCAN", "program": "dft", "energy_above_hull_meV_per_atom": 0, "magnetic_order": "none"}, "notes_on_the_results": {"notes": ["The free electrons' plasma energy is 3.76 eV (3.9 along a, 3.8 along b and 3.6 perpendicular to the ab plane). The mean ε₁ first rises through zero at 1.97 eV, but with an ε₂ of 3.0 that is too damped to count as a plasmon. With such a loss a zero counts only if its width is under a fifth of its energy, and this one's width is 0.69 eV. The lowest zero that is sharp, or has little loss, is the plasmon at 16.54 eV.", "Up to 8 eV, the mean ε₂ of the transitions between bands has local peaks of 14 at 1.1 eV, 4.2 at 3.0 eV and 9.2 at 6.2 eV. It is already over 1 at 0.3 eV, the lowest energy that is looked at, so no onset is given. A clear window, in which it stays under 1 just above the plasmon, is looked for only where the plasmon lies under 5 eV.", "At 633 nm, by axis, ε is −0.63 + 2.7i at 28° from a, −0.42 + 2.9i along b and 0.83 + 3.3i at 47° from c. Depending on the polarisation, the reflectance runs from 22 to 27%, a contrast of 5 points.", "Between 0.5 and 5 eV, a small sphere of it in water absorbs with its most prominent peak at 1.73 eV, where its cross-section for each volume is 48 μm² per μm³ and ε is −2.9 + 3.1i for the polarisation that absorbs most. The sphere's plasmon needs ε₁ near −3.5 and a small ε₂.", "From 6.80 eV to 7.27 eV, ε₁ is negative for one polarisation and positive for another, and that is the widest of several such stretches. But to count as hyperbolic it has to be larger in size than ε₂ in both, and no such range is 0.05 eV wide. Within that stretch it comes nearest at 7.00 eV, where ε is −0.54 + 7.5i at 18° from a and 0.57 + 7.5i along b."]}, "run_times": {"this_property": ["r²SCAN single point with independent-particle optics (12 atoms, 240 k-points, 120-point k-mesh for the optics, 184 bands, k·p interpolation between the k-points): 77 s on 16 vCPUs (AMD EPYC)."]}}